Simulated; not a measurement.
{"formula": "HfPd7", "space_group": "I4/mmm", "property": "Bader charges", "method": {"name": "r²SCAN, with Bader's analysis of the density", "program": "our DFT code", "known_error": "In our tests on over 100 crystals, our DFT code's and VASP's mean charges of an element differed by 0.01 e in the median, and by about 0.3 e at most, in perchlorates, where our DFT code's match a calculation with all the electrons."}, "notes": ["Sites are numbered by element in the order of the structure's list, and are given only where an element's atoms differ by 0.05 e or more.", "A Bader charge is not an oxidation state: in a salt it's usually smaller, and in an alloy it also counts how the atoms share the space.", "Our own script averages the atoms' charges, and gives any maximum of the density on a bond between two like atoms of a non-metal or metalloid to those atoms.", "Electrons between the atoms, as in an electride, count as an atom's unless the density has a maximum there.", "The values leave out spin–orbit coupling."], "structure": {"cell": {"a": 3.95, "c": 15.791}, "sites": [["Hf", "2a", 0, 0, 0], ["Pd", "2b", 0, 0, 0.5], ["Pd", "4e", 0, 0, 0.2512], ["Pd", "8g", 0, 0.5, 0.1237]], "relaxed_in": "r²SCAN", "starting_structure": "a calculated one from the Alexandria database"}, "values": {"mean_charges_e": {"Hf": 1.88, "Pd": -0.27}, "charges_of_unlike_sites_e": {"Pd1": -0.51, "Pd2": -0.06, "Pd3": -0.31}, "mean_basin_volumes_Å3": {"Hf": 12.0, "Pd": 15.9}}, "ground_state": {"method": "r²SCAN", "program": "our DFT code", "energy_above_hull_meV_per_atom": 9, "magnetic_order": "none"}, "run_times": {"this_property": ["Our DFT code, r²SCAN single point with Bader charges (8 atoms, 800 k-points): 20 s on 4 vCPUs (AMD EPYC)."]}}